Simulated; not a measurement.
{"formula": "LaTiTe3", "space_group": "C2/m", "property": "electric field gradients and quadrupole couplings", "method": {"name": "r²SCAN+rVV10", "program": "dft", "known_error": "In our tests on 74 crystals, none a known magnet or with a U, 83 quadrupole couplings lay typically 10% from the measured ones, but small ones can be far off, and in four salts with nearly degenerate d orbitals Fe's Mössbauer splittings were mostly 1.6 to 3 times too large."}, "notes": ["The gradients are for atoms at rest. Vzz is the tensor's principal value of largest size. A coupling is the size of eQVzz/h, for the isotope's tabulated quadrupole moment Q (Stone, IAEA, INDC(NDS)-0833, 2021). A site's number counts its element's sites in the structure's order.", "Spin–orbit coupling is left out, which can move the gradients at and beside Te. In our tests it moved some heavy elements' by next to nothing, and Bi's in Bi₂Se₃ by over half.", "The gradients are those of the magnetic state, whose order, uneven filling of the orbitals or slight distortion can give a site a gradient or an asymmetry that the structure's symmetry forbids. Where it makes a site's atoms differ, the largest is given. An NQR line leaves out the hyperfine field of that order, which would split it.", "The remaining notes are on the crystal's structure and ground state.", "r²SCAN+rVV10 can give a metal moments that are too large, or that the real one lacks, and can choose the wrong order."], "caution": "Some of these results are doubtful; see the notes after them.", "structure": {"cell": {"a": 15.88, "b": 4.139, "c": 9.12, "beta": 91.12}, "sites": [["La", "4i", 0.1044, 0, 0.4009], ["Ti", "4i", 0.2975, 0, 0.126], ["Te", "4i", 0.1295, 0, 0.0339], ["Te", "4i", 0.2463, 0, 0.6706], ["Te", "4i", 0.4481, 0, 0.3216]], "relaxed_in": "r²SCAN+rVV10", "starting_structure": "a calculated one from the Alexandria database"}, "values": {"sites": {"La": {"Vzz_1e21_V_per_m2": 2.93, "asymmetry": 0.54, "Vzz_axis": "towards a neighbouring Te", "isotope": "139La", "quadrupole_coupling_size_MHz": 14.6, "highest_NQR_line_MHz": 3.03}, "Ti": {"Vzz_1e21_V_per_m2": -3.52, "asymmetry": 0.11, "isotope": "49Ti", "quadrupole_coupling_size_MHz": 21.0, "highest_NQR_line_MHz": 4.5}, "Te1": {"Vzz_1e21_V_per_m2": 1.81, "asymmetry": 0.62}, "Te2": {"Vzz_1e21_V_per_m2": -11.8, "asymmetry": 0.31}, "Te3": {"Vzz_1e21_V_per_m2": 5.12, "asymmetry": 0.31}}}, "ground_state": {"method": "r²SCAN+rVV10", "program": "dft", "energy_above_hull_meV_per_atom": 46, "magnetic_order": "ferromagnetic", "kind_of_order_is_decided_in_this_method": false}, "notes_on_the_results": {"notes": ["At Ti, Te1, Te2 and Te3, a coarser mesh of k-points may change the gradient by up to a quarter, or by 0.04 × 10²¹ V/m² where it is small.", "The remaining notes are on the crystal's structure and ground state.", "The magnetic order is undecided, since the lowest states are too close to rank with confidence."]}, "run_times": {"this_property": ["r²SCAN+rVV10 single point with electric field gradients, 2 runs (10 atoms, spin-polarised): 96 s (640 k-points) and 3.2 min (1,344 k-points) on 16 vCPUs (AMD EPYC)."]}}